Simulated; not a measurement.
{"formula": "C7H7FN2S", "space_group": "P2_1/c", "property": "Bader charges", "method": {"name": "r²SCAN+rVV10, with Bader's analysis of the density", "program": "our DFT code", "known_error": "In our tests on over 100 crystals, our DFT code's and VASP's mean charges of an element differed by 0.01 e in the median, and by about 0.3 e at most, in perchlorates, where our DFT code's match a calculation with all the electrons."}, "notes": ["Sites are numbered by element in the order of the structure's list, and are given only where an element's atoms differ by 0.05 e or more.", "A Bader charge is not an oxidation state: in a salt it's usually smaller, and in an alloy it also counts how the atoms share the space.", "Our own script averages the atoms' charges, and gives any maximum of the density on a bond between two like atoms of a non-metal or metalloid to those atoms.", "The remaining notes are on the crystal's structure and ground state.", "In a crystal of molecules, the gap in r²SCAN+rVV10 was typically 35 to 45% narrower than by G₀W₀ in our tests."], "values": {"mean_charges_e": {"C": 0.25, "H": 0.25, "N": -1.31, "S": -0.15, "F": -0.69}, "charges_of_unlike_sites_e": {"C1": 0.02, "C2": 0.49, "C3": -0.03, "C4": 0.41, "C5": -0.02, "C6": 0.9, "C7": -0.03, "H1": 0.1, "H2": 0.07, "H3": 0.47, "H4": 0.45, "H5": 0.48, "H6": 0.06, "H7": 0.09}, "mean_basin_volumes_Å3": {"C": 10.1, "H": 4.9, "N": 15.1, "S": 31.1, "F": 15.7}}, "structure": {"cell": {"a": 9.007, "b": 9.672, "c": 8.458, "beta": 94.44}, "sites": [["C", "4e", 0.0677, 0.2516, 0.3877], ["C", "4e", 0.1179, 0.1171, 0.399], ["C", "4e", 0.151, 0.1458, 0.9687], ["C", "4e", 0.2492, 0.08, 0.487], ["C", "4e", 0.2842, 0.179, 0.0541], ["C", "4e", 0.322, 0.6319, 0.1337], ["C", "4e", 0.3342, 0.1851, 0.5616], ["H", "4e", 0.036, 0.7254, 0.6807], ["H", "4e", 0.1124, 0.0396, 0.9631], ["H", "4e", 0.2757, 0.6188, 0.8966], ["H", "4e", 0.3145, 0.0388, 0.7753], ["H", "4e", 0.3455, 0.6173, 0.3738], ["H", "4e", 0.3514, 0.0994, 0.1149], ["H", "4e", 0.4399, 0.161, 0.626], ["N", "4e", 0.289, 0.5611, 0.9976], ["N", "4e", 0.3386, 0.563, 0.2698], ["S", "4e", 0.3413, 0.6932, 0.6304], ["F", "4e", 0.0369, 0.0161, 0.3236]], "relaxed_in": "r²SCAN+rVV10", "starting_structure": "a measured one from the Crystallography Open Database"}, "ground_state": {"method": "r²SCAN+rVV10", "program": "our DFT code", "energy_above_hull_meV_per_atom": 231, "magnetic_order": "none"}, "notes_on_the_results": {"notes": ["The remaining notes are on the crystal's structure and ground state.", "Its volume ends 8% smaller than in the measured structure from which it began. The calculation leaves out thermal and zero-point expansion."]}, "run_times": {"this_property": ["Our DFT code, r²SCAN+rVV10 single point with Bader charges (72 atoms, 60 k-points): 54 s on 16 vCPUs (Intel Xeon)."]}}